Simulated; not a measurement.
{"title": "HCl splitting its H–Cl bond, from starts over Sn and O, on bare rutile SnO₂(110)", "sort": "an etchant's dissociation", "process": "chemical etching, by neutral molecules or atoms in a vacuum, with no ions, light or solvent", "equation": "the surface + HCl(g) → Cl (on 1 Sn) + H (on 1 O)", "notation": "A star marks an atom that is bound to the rest of the solid, a dot a dangling bond, and (g) one molecule or atom in the gas.", "surface": "bare rutile SnO₂(110).", "molecules": ["HCl, hydrogen chloride"], "series": [{"series": "A molecule parts over two of the surface's atoms (the proton's relay: none; the surface: bare rutile SnO₂(110); the atoms to which its halves are drawn: Sn and O)", "what_changes": "the etchant", "here": "HCl"}, {"series": "A molecule parts over two of the surface's atoms (the etchant: HCl; the proton's relay: none; the atoms to which its halves are drawn: a cation and O)", "what_changes": "the surface and its site", "here": "bare rutile SnO₂(110); Sn and O"}, {"series": "A molecule parts over two of the surface's atoms (the etchant: HCl; the proton's relay: none; the surface: bare rutile SnO₂(110); the atoms to which its halves are drawn: Sn and O; the earlier steps' gas: HCl)", "what_changes": "the number of earlier steps on that atom", "here": "0"}], "method": {"slab": "The slab was cut from the bulk crystal, with 4 trilayers, of which the lowest 2 are held. Its back is bare and relaxed. For this record DFT relaxed all but the 72 held atoms of the slab's 144 (Sn₄₈O₉₆), in a periodic cell of 11.71 by 11.71 Å at 70° (1.29 nm²) that is 27.5 Å high. The cell's sides and the held atoms' places were set beforehand, with our DFT code, another plane-wave PAW code.", "dft": "Plane-wave PAW DFT in VASP 6.6.1, with a cutoff of 500 eV, the Γ point alone, Gaussian smearing of 0.01 eV and a dipole correction. Each gas is one molecule in a box, at the same cutoff. The PAW datasets are VASP's Cl_h, H_GW, O_GW_new and Sn_d, whose projectors are applied in real space on slabs. Structures were converged on r²SCAN+rVV10's own forces, to 0.03 eV/Å unless a doubt says otherwise, by our optimiser, in which a learned potential only chooses the next point. Each energy is then a single point from a fresh start, with its total moment held at a whole number. Where a closed shell on a slab had orbitals that polarise easily, or a narrow gap, a start with opposed moments was tried too, and a triplet if that won, if the gap was narrow or, in r²SCAN+rVV10, if one atom had filled and empty levels close together. A molecule with a small gap was tried at other total moments. Other methods began from r²SCAN+rVV10's moments, and on a slab kept an open shell's total. The lowest state is given, and that search can miss a lower one. The values in HSE06-D3(BJ), rev-vdW-DF2 and RPBE are such single points on r²SCAN+rVV10's structures, and not those methods' own minima or saddles. RPBE has no dispersion term, so can put a state that dispersion binds, as it does a large adsorbed molecule, far too high. Short launches in RPBE start each run, seed its spins, and print the charges of r²SCAN+rVV10's orbitals, which they then hold still. Their energies and forces, of which VASP can warn, aren't used. HSE06's exact exchange is on VASP's coarser grid (PRECFOCK = Fast), which by an estimate puts about 1% of such cases off by 0.02 to 0.05 eV, or over 10% of a small value.", "search": "Paths were searched with the potential PET-MAD (PET-MAD-S 1.6, learned from r²SCAN without spin), with D3(BJ) added. From 2 choices of reacting atoms it relaxed 80 poses with the bonds half made, tried to climb from 1 of them to saddles, and drove the bonds from 10 other starts, and found 10 paths, repeats included. One of the lowest paths was then tried in DFT. A lower path, or another reaction altogether, may exist. Any barrier between the gas and the path's start wasn't searched for in DFT. Beside those counts, a second search from 21 new starts, with another learned potential, offered DFT no further path.", "zero_point_terms": "They are harmonic, from the vibrations of 11 atoms at and around the reacting bonds, with all the others held. DFT's are from central differences of 0.03 Å, which soften the turning of an X–H, so that a free H₂'s or HF's reads up to about 200i cm⁻¹. "}, "known_errors": ["This sort of step hasn't been checked against measurements. Where 17 saddles from the same search were set against experiments, mostly for small molecules on silicon and metals, r²SCAN+rVV10's energy from the gas was off by 0.38 eV on average (70% of their mean size), and too low in 16. These checks, and any counts of repeated searches, are from calculations in our DFT code, another code. The quickest 26 of 28 steps that were searched afresh in both codes had the same sort of outcome, though in one a search found only a part of the path. Their r²SCAN+rVV10 barriers and other energies differed by a mean 0.018 eV (under 2%), and by at most 0.05 eV but for two reaction energies (0.13 and 0.28 eV), whose searches probably found different products. The other 2 weren't compared.", "In a random 44 steps with a whole barrier, a harder search from another seed moved that by a mean 0.04 eV (3%), and lowered no highest saddle by over 0.05 eV, but in two it found only a barrier 0.3 or 0.5 eV (5 or 48%) higher. Of eight with a partial or stray path, it lowered one by 1.05 eV (75% of those barriers' mean). Of 11 with no barrier, it gave a saddle in one. ", "Energies are electronic ones, extrapolated to no smearing, with no zero-point, thermal or entropy terms and no spin–orbit coupling. They hold for this slab and coverage, and the slab's size wasn't varied for this case."], "doubts": ["Binding on this face changes with the number of layers. On the bare slab, split water is bound about 0.1 eV (6%) more weakly than with five or six."], "reacting_bonds": {"mechanism_searched": "The molecule's Cl is drawn towards Sn, but may end elsewhere. Its H is drawn towards O, but may end elsewhere.", "site_and_mechanism": "over two atoms that aren't bonded", "bonds_to_break": ["Cl145–H146"], "pairs_that_the_search_drew_together": ["Sn115–Cl145", "O139–H146"]}, "outcome": "No barrier was found along this path. DFT followed it downhill to the reacted state. It starts 0.34 eV below the reactants apart, with the gas's nearest atom 2.5 Å from one of the surface's.", "values": [{"quantity": "barrier from the path's start to its end", "definition": "No saddle was found, in r²SCAN+rVV10. The other methods didn't test that.", "eV": {"r²SCAN+rVV10": 0.0}}, {"quantity": "reaction energy", "definition": "The energy of the path's end less that of the reactants apart. It's negative where the step releases energy. The product is the minimum in which this path ends, and may not be the lowest.", "eV": {"r²SCAN+rVV10": -2.48, "HSE06-D3(BJ)": -2.5, "rev-vdW-DF2": -2.14, "RPBE": -1.53}, "agreement": "The slab's 3 methods with dispersion agree on the sign, and span 0.36 eV, or 15% of r²SCAN+rVV10's value. RPBE, without dispersion, has the same sign as r²SCAN+rVV10.", "zero_point_term_to_add_eV": {"r²SCAN+rVV10": 0.15}}], "notes": ["A separate search over sites and conformers found no product of this equation alone that lies more than 0.05 eV below this path's."], "states": {"about": "All of these are r²SCAN+rVV10's, unless a key names another method. An atom's number is its place in the cell, and a bonded neighbour is any atom within about 1.3 times the sum of the covalent radii, which at a saddle can be a mere contact. Energies count from the surface before the step, with any arriving gas far away. Stiff vibrations are the harmonic ones above 1300 cm⁻¹, of the atoms around the reacting bonds alone. A slab's gap and edges are those of the whole thin slab at its k-points, surface states and underside included, so they aren't the material's own. Where a molecule has no bound empty level, its LUMO is a state of its box. The dipole is the whole cell's, and is positive where its positive end is on top. Bader's charges are from VASP's smooth valence density, in basins that critic2 found, and in tests lay up to 0.23 e from those of our DFT code (about 6% of Si's, and 10% of H's). ", "in_order": [{"state": "the surface before the step", "is": "a minimum", "bonded_neighbours_Å": {"Sn115": "O103 1.99, O133 2.05, O138 2.05, O127 2.05, O132 2.05", "O139": "Sn126 1.98, Sn121 1.98"}, "bader_charges_e": {"Sn115": 2.49, "O139": -1.19}, "gap_eV": {"r²SCAN+rVV10": 1.41, "HSE06-D3(BJ)": 2.39}, "band_edges_from_the_vacuum_eV": {"r²SCAN+rVV10": {"highest_filled": -7.83, "lowest_empty": -6.43}, "HSE06-D3(BJ)": {"highest_filled": -8.66, "lowest_empty": -6.28}}, "dipole_e_Å": -0.03}, {"state": "the arriving gas", "is": "a molecule of HCl", "lengths_Å": {"Cl145–H146": 1.28}, "stiff_vibrations_per_cm": [2979], "bonded_neighbours_Å": {"Cl145": "H146 1.28", "H146": "Cl145 1.28"}, "bader_charges_e": {"Cl145": -0.3, "H146": 0.3}, "homo_lumo_gap_eV": {"r²SCAN+rVV10": 7.79, "HSE06-D3(BJ)": 8.3}}, {"state": "the path's start", "is": "no minimum, but the point from which DFT's free relaxation began, as the potential's search placed it", "energy_eV": -0.34, "lengths_Å": {"Cl145–H146": 1.29, "Sn115–Cl145": 4.24, "O139–H146": 2.54}}, {"state": "the path's end", "is": "a minimum", "energy_eV": -2.48, "lengths_Å": {"Cl145–H146": 2.34, "Sn115–Cl145": 2.4, "O139–H146": 0.98}, "stiff_vibrations_per_cm": [3516], "bonded_neighbours_Å": {"Sn115": "O127 2.07, O132 2.07, O138 2.10, O133 2.10, O103 2.10, Cl145 2.40", "O139": "H146 0.98, Sn126 2.11, Sn121 2.11", "Cl145": "Sn115 2.40", "H146": "O139 0.98"}, "bader_charges_e": {"Sn115": 2.48, "O139": -1.31, "Cl145": -0.6, "H146": 0.68, "sum over the atoms from the gas": 0.08}, "gap_eV": {"r²SCAN+rVV10": 1.44, "HSE06-D3(BJ)": 2.42}, "dipole_e_Å": -0.03}]}, "structures": {"about": "Positions in Å of the reacting groups and the atoms that hold them, with the vacuum along +z. The minima and saddles are r²SCAN+rVV10's. The slab is periodic in its plane, so two bonded atoms may be printed a cell apart.", "the path's start": "O103 9.79 2.75 15.36; Sn115 9.79 2.74 17.36; Sn121 13.03 0.91 17.74; Sn126 10.41 -0.92 17.75; O127 10.39 4.68 17.63; O132 7.77 2.85 17.63; O133 11.82 2.64 17.62; O138 9.20 0.80 17.63; O139 11.71 0.01 18.93; Cl145 10.53 2.20 21.50; H146 11.18 1.15 21.14", "the path's end": "O103 9.78 2.76 15.43; Sn115 9.78 2.75 17.53; Sn121 13.07 0.96 17.61; Sn126 10.33 -0.95 17.61; O127 10.42 4.72 17.54; O132 7.71 2.83 17.54; O133 11.87 2.63 17.44; O138 9.18 0.75 17.45; O139 11.68 0.03 18.90; Cl145 9.94 2.54 19.91; H146 11.26 0.64 19.54"}, "run_times": ["search for the step's paths with the learned potential PET-MAD and D3(BJ) (146 atoms): 501 s on 16 vCPUs (AMD EPYC).", "starts for a second search with the learned potential PET-MAD and D3(BJ) (146 atoms): 344 s on 8 vCPUs (AMD EPYC).", "searches for saddles and their ends with a learned potential, and not DFT (146 atoms): 5 s on one shared H100.", "r²SCAN+rVV10 relaxation in VASP, with the learned potential PET-MAD choosing the steps (144 atoms): 1,544 s on 16 vCPUs (AMD EPYC).", "r²SCAN+rVV10 single point in VASP, after a rough start in RPBE, 4 runs (144 to 146 atoms): 401 to 579 s each on 32 vCPUs (AMD EPYC).", "r²SCAN+rVV10 relaxation of a molecule in VASP, with the learned potential PET-MAD choosing the steps (2 atoms): 57 s on 8 vCPUs (AMD EPYC).", "r²SCAN+rVV10 single point of a molecule in VASP, after a rough start in RPBE (2 atoms): 91 s on 8 vCPUs (AMD EPYC).", "r²SCAN+rVV10 search for saddles and their ends in VASP, with the learned potential PET-MAD choosing the steps (146 atoms): 2,614 s on 32 vCPUs (AMD EPYC).", "search for the lowest product with the learned potential PET-MAD and D3(BJ) (146 atoms): 284 s on 16 vCPUs (AMD EPYC).", "r²SCAN+rVV10 relaxation in VASP, with the learned potential PET-MAD choosing the steps (146 atoms): 841 s on 32 vCPUs (AMD EPYC).", "rev-vdW-DF2 single point of a molecule in VASP, after a rough start in RPBE (2 atoms): 48 s on 8 vCPUs (AMD EPYC).", "RPBE single point of a molecule in VASP, after a rough start in RPBE (2 atoms): 26 s on 8 vCPUs (AMD EPYC).", "HSE06-D3(BJ) single point of a molecule in VASP, after a rough start in RPBE (2 atoms): 37 s on 8 vCPUs (AMD EPYC).", "rev-vdW-DF2 single point in VASP, after a rough start in RPBE, 2 runs (144 to 146 atoms): 1,018 to 1,098 s each on 16 vCPUs (Intel Xeon).", "RPBE single point in VASP, after a rough start in RPBE, 2 runs (144 to 146 atoms): 1,093 to 1,200 s each on 16 vCPUs (AMD EPYC, Intel Xeon).", "HSE06-D3(BJ) single point in VASP, after a rough start in RPBE, 2 runs (144 to 146 atoms): 1,977 to 2,020 s each on 32 vCPUs (AMD EPYC).", "r²SCAN+rVV10 force constants by finite differences in VASP, 2 runs (144 to 146 atoms): 11,320 to 14,859 s each on 32 vCPUs (AMD EPYC).", "r²SCAN+rVV10 force constants by finite differences in VASP (2 atoms): 359 s on 8 vCPUs (AMD EPYC)."]}